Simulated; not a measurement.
{"material": "amorphous Ta₂O₅", "defect": "Sc in place of Ta", "method": "These results are calculated by density functional theory, in the hybrid HSE06 unless a key names another functional. The film is modelled by 6 periodic cells, with no surface, which were chosen from 8 for a low energy and a wide gap. First the learned potential PET-MAD-S 1.6 quenched them from the melt at about 70 K/ps, with springs to keep hot anions from pairing. r²SCAN then aged each by keeping whichever of over 100 local disturbances lowered it, and r²SCAN+rVV10 relaxed it to zero stress. Plain r²SCAN then relaxed its atoms once more. Each site is a random Ta atom of a cell. The film only relaxes about the defect, and isn't melted or annealed with it, so an impurity that was there during growth may be bonded otherwise. Our plane-wave PAW DFT code relaxed each charge at fixed volume and spin, first in r²SCAN (500 eV) from distorted starts and from the neighbouring charges' structures, and then in HSE06 (450 eV) from the best of those, at Γ. Spin–orbit coupling and zero-point motion are left out. Charged cells have Kumagai and Oba's correction, and vertical levels that of Gake et al., both in our own code, with the film's dielectric constants from perturbation theory in r²SCAN, at Γ in one to three of its cells.", "known_error": "In our tests, mostly on vacancies, H and main-group guests in oxides and nitrides, a site's thermodynamic level in HSE06 moved by 0.05 eV in VASP at the same structures (root mean square), by 0.2 in a cell four times as large, and by 0.2 with 60% more starts, which moved a mean of six sites by 0.1. Most hardly moved, and a few by 1 eV or more. Those starts moved HSE06's vertical levels by 0.4 eV, and formation energies in both HSE06 and r²SCAN by 0.2, apart from two sites in Si₃N₄. Where we compared them, HSE06's gaps of such cells lay from about 1.5 eV under measured ones (SiO₂ and AlN) to about 1 over (Nb₂O₅), so whether a level near an edge is in a real film's gap isn't settled.", "check_against_measurements": "In HSE06, eleven vertical levels in amorphous oxides were 0.9 eV from measured absorption, photoemission and detrapping energies (root mean square), which misses our bar of 0.6, though an absorption also has the attraction that these leave out. The error in a change was 1.2 eV, against 2.1 for predicting none. HSE06's thermodynamic levels in two silicate glasses failed against redox potentials in melts: under 80% of pairs were in order, and changes were worse than predicting none. A melt compensates each charge and these cells don't, and the errors follow the defect's charge, by about 1 eV for each unit.", "definitions": "A level is the Fermi level at which two relaxed charges are equal in energy, whatever barrier lies between them. A vertical level keeps the atoms of its first charge, and has no attraction between electron and hole. Each method's edges are its own highest filled and lowest empty levels of the same cell with nothing added. They can be tail states, and they and the film's own traps can lie on the miscoordinated atoms that a fast quench leaves. U is the level at which a charge gains an electron less that at which it loses one. It is given only at sites where every carrier is on or beside the defect, and the spin on the Sc changes in both steps with no bond between anions made or broken, so its mean needn't be the difference of the mean levels. A carrier counts as spread if under about half of it lies in a sphere of 15 atoms' volume. So small a cell can't hold a shallow, hydrogen-like state. A state with no unpaired electron is spin-restricted. Each method has its own state of each charge, which is the lowest that it found, except that one with a spread carrier has to be 0.7 eV lower to count, and one with a carrier trapped elsewhere 0.5 eV. Charges that weren't tried can be lower, as the film itself can trap further carriers. A bond is any contact within 0.45 Å of the covalent radii's sum that no third atom bridges at over 80°. Formation energies have the Fermi level at the method's own valence edge, and exchange atoms with hcp Sc and bcc Ta. They leave out what the glass itself gained, where undoing the defect shows a gain. If the Sc held all the change, its formal valence would be the charge plus 5. An atom's spin or share is that in its Voronoi cell.", "charges_tried": ["0", "−1", "−2"], "site": "1 of 6", "place_angstrom": [10.36, 4.92, 1.32], "bonds_of_the_Ta_that_was_there_in_r2scan": "O at 1.87, O at 1.90, O at 1.95, O at 2.09, O at 2.10, O at 2.13 Å", "the_host_cells_atoms_by_number_of_bonds_in_r2scan": {"O": {"2": 53, "3": 22}, "Ta": {"5": 9, "6": 20, "7": 1}}, "structure_before_relaxing_made_from_the_r2scan_host": {"lattice_angstrom": [[11.413, -0.349, -0.217], [-0.349, 11.32, 0.13], [-0.217, 0.13, 11.125]], "positions_angstrom": {"O1": [8.39, 8.03, 9.64], "O2": [5.21, 3.06, 1.51], "O3": [7.69, 10.3, 8.72], "O4": [4.25, 1.83, 8.13], "O5": [6.27, 1.08, 4.28], "O6": [5.85, 6.81, 9.1], "O7": [4.13, 5.44, 6.31], "O8": [10.69, 1.02, 4.06], "O9": [8.63, 0.53, 6.04], "O10": [5.92, 9.08, 10.5], "O11": [3.2, 9.25, 10.87], "O12": [-0.06, 3.34, 7.17], "O13": [9.57, 10.36, 0.02], "O14": [6.86, 10.73, 1.04], "O15": [0.57, 10.47, 2.25], "O16": [1.5, 1.7, 1.94], "O17": [8.65, 8.27, 1.44], "O18": [6.28, 3.87, 9.94], "O19": [6.14, 5.51, 0.68], "O20": [3.11, 7.39, 8.04], "O21": [9.28, 5.94, 2.8], "O22": [1.87, -0.03, 10.65], "O23": [9.98, 3.54, 9.46], "O24": [7.25, 4.32, 3.04], "O25": [9.88, 3.52, 2.8], "O26": [8.43, 2.85, 4.96], "O27": [3.79, 1.83, 3.54], "O28": [4.26, 0.06, 5.82], "O29": [0.79, 9.4, 8.11], "O30": [2.76, 4.32, 2.14], "O31": [4.85, 0.27, 10.2], "O32": [7.99, 2.65, 7.74], "O33": [5.07, 8.6, 1.82], "O34": [8.62, 4.3, 0.26], "O35": [10.56, 4.83, 5.13], "O36": [10.38, 7.06, 7.51], "O37": [-0.1, 9.56, 10.89], "O38": [4.64, -0.11, 1.82], "O39": [7.36, 7.9, 7.12], "O40": [9.51, 7.58, 5.26], "O41": [2.03, 5.76, 4.74], "O42": [10.84, 8.05, 3.03], "O43": [1.51, 5.67, 7.2], "O44": [3.31, 2.27, -0.01], "O45": [3.38, 6.04, 10.67], "O46": [-0.06, 10.22, 5.11], "O47": [5.37, 9.81, 4.08], "O48": [7.79, 2.05, 1.37], "O49": [1.08, 4.5, 9.56], "O50": [0.58, 5.94, 2.25], "O51": [5.66, 3.14, 6.14], "O52": [4.26, 6.37, 3.05], "O53": [8.23, 5.36, 8.29], "O54": [10.3, 0.76, 1.53], "O55": [6.51, 0.71, 7.27], "O56": [1.75, 1.97, 8.68], "O57": [1.31, 8.18, 5.63], "O58": [0.87, 3.44, 4.14], "O59": [4.16, 7.89, 5.22], "O60": [0.0, 1.75, 10.65], "O61": [-0.08, 3.71, 1.16], "O62": [7.08, 7.5, 3.71], "O63": [2.76, 10.75, 8.67], "O64": [1.24, 7.51, 9.92], "O65": [10.34, 6.47, 0.13], "O66": [8.16, 1.45, 9.95], "O67": [2.15, 7.98, 2.87], "O68": [8.76, 9.84, 3.85], "O69": [7.89, 5.47, 5.55], "O70": [9.85, 9.88, 6.76], "O71": [5.2, 9.53, 7.87], "O72": [10.32, 0.97, 8.2], "O73": [2.59, 10.44, 4.03], "O74": [3.85, 4.58, 8.75], "O75": [2.52, 3.27, 6.22], "Ta76": [1.1, 9.34, 3.69], "Ta77": [3.37, 2.61, 1.91], "Ta78": [4.61, 0.02, 3.74], "Ta79": [1.64, 9.44, 9.86], "Ta80": [-0.04, 2.52, 2.77], "Ta81": [3.16, 1.22, 9.7], "Ta82": [8.88, 4.51, 4.22], "Ta83": [5.29, 7.96, 3.55], "Ta84": [5.01, 10.03, 0.52], "Ta85": [5.13, 5.49, 10.12], "Ta86": [-0.27, 8.85, 6.7], "Ta87": [9.63, 10.88, 5.09], "Ta88": [9.72, 8.22, -0.1], "Ta89": [4.08, 3.7, 7.03], "Ta90": [6.92, 3.82, 1.33], "Ta91": [2.92, 6.97, 6.23], "Ta92": [0.11, 2.85, 9.08], "Ta93": [0.8, 4.33, 5.88], "Ta94": [4.39, 11.24, 7.65], "Ta95": [8.16, 3.8, 9.28], "Ta96": [2.38, 6.06, 2.94], "Ta97": [8.63, 6.63, 6.84], "Ta98": [8.56, 0.57, 0.56], "Ta99": [8.53, 0.69, 8.09], "Ta100": [6.61, 8.67, 8.83], "Ta101": [0.32, 0.05, 0.55], "Ta102": [9.0, 7.9, 3.32], "Ta103": [2.12, 6.02, 9.21], "Ta104": [7.01, 1.89, 5.72], "Sc105": [10.36, 4.92, 1.32]}}, "gap_in_hse06_ev": 4.85, "gap_in_r2scan_ev": 3.75, "levels": [{"charges": "0/−1", "above_valence_edge_in_hse06_ev": 2.82, "below_conduction_edge_in_hse06_ev": 2.03, "above_valence_edge_in_r2scan_ev": 1.89, "notes_on_hse06": ["Here the spin changes on the atoms beside the Sc, and hardly on the Sc itself."]}, {"charges": "−1/−2", "above_valence_edge_in_hse06_ev": 1.49, "below_conduction_edge_in_hse06_ev": 3.36, "above_valence_edge_in_r2scan_ev": 0.84, "notes_on_hse06": ["Here the spin changes on the atoms beside the Sc, and hardly on the Sc itself."]}, {"charges": "0/−2", "above_valence_edge_in_hse06_ev": 2.16, "below_conduction_edge_in_hse06_ev": 2.7, "above_valence_edge_in_r2scan_ev": 1.36}], "vertical_levels": [{"from_charge": "−1", "to_charge": "−2", "above_valence_edge_in_hse06_ev": 3.37, "below_conduction_edge_in_hse06_ev": 1.48}, {"from_charge": "−2", "to_charge": "−1", "above_valence_edge_in_hse06_ev": 0.1, "below_conduction_edge_in_hse06_ev": 4.75}], "states_in_hse06": [{"charge": "0", "unpaired_electrons": 0, "carriers": "on or beside the defect", "lowest_of_the_charges_tried_at_fermi_levels": "below 2.16 eV", "formation_energy_in_r2scan_ev": 1.28, "bonds_of_the_added_Sc": "O at 1.98, O at 2.08, O at 2.12, O at 2.16, O at 2.23, O at 2.27 Å", "new_bonds_between_anions": ["O50–O61 at 1.44 Å"], "unpaired_electrons_tried_in_either_method": [0, 2], "starts": {"HSE06": 2, "r²SCAN": 14}, "largest_force_ev_per_angstrom": 0.016, "relaxed_positions_of_atoms_that_moved_over_0.15_angstrom": {"O2": [5.28, 2.68, 1.71], "O18": [6.17, 3.96, 9.38], "O19": [5.89, 5.1, 0.62], "O21": [9.14, 6.02, 2.93], "O23": [9.96, 3.63, 9.78], "O25": [10.0, 3.49, 2.56], "O26": [8.44, 2.81, 4.81], "O27": [3.64, 1.64, 3.67], "O30": [3.04, 4.14, 2.3], "O34": [8.29, 4.16, 0.09], "O35": [10.69, 4.75, 4.99], "O48": [7.91, 1.98, 1.46], "O49": [0.96, 4.63, 9.57], "O50": [0.75, 5.29, 1.85], "O56": [1.74, 2.13, 8.78], "O61": [0.65, 3.95, 1.35], "O67": [1.84, 7.69, 2.72], "O69": [8.11, 5.39, 5.51], "O73": [2.7, 10.1, 3.94], "Ta77": [3.41, 2.4, 1.98], "Ta82": [9.03, 4.48, 4.07], "Ta90": [6.88, 3.62, 1.45], "Ta96": [2.46, 5.91, 2.89], "Sc105": [10.3, 4.58, 0.59]}}, {"charge": "−1", "unpaired_electrons": 1, "carriers": "on or beside the defect", "formation_energy_in_r2scan_ev": 3.17, "correction_included_in_hse06_ev": 0.14, "bonds_of_the_added_Sc": "O at 2.00, O at 2.03, O at 2.05, O at 2.19, O at 2.26, O at 2.27 Å", "atoms_with_most_spin": [{"atom": "O61", "spin": 0.69, "from_the_added_atom_angstrom": 2.0, "bonds": "Sc at 2.05, Ta at 2.06 Å"}, {"atom": "O50", "spin": 0.27, "from_the_added_atom_angstrom": 2.0, "bonds": "Ta at 1.88, Sc at 2.03 Å"}], "unpaired_electrons_tried_in_either_method": [1], "starts": {"HSE06": 3, "r²SCAN": 10}, "largest_force_ev_per_angstrom": 0.032, "relaxed_positions_of_atoms_that_moved_over_0.15_angstrom": {"O2": [5.28, 2.79, 1.59], "O18": [6.16, 3.92, 9.54], "O19": [6.01, 5.25, 0.63], "O30": [2.95, 4.18, 2.26], "O34": [8.41, 4.17, 0.11], "O50": [0.72, 5.64, 2.08], "O61": [0.21, 3.73, 1.18], "O65": [10.39, 6.61, 0.12], "O67": [2.05, 7.85, 2.84], "Ta77": [3.41, 2.46, 1.96], "Ta90": [6.91, 3.69, 1.4], "Sc105": [10.28, 4.91, 1.15]}}, {"charge": "−2", "unpaired_electrons": 0, "lowest_of_the_charges_tried_at_fermi_levels": "above 2.16 eV", "formation_energy_in_r2scan_ev": 4.0, "correction_included_in_hse06_ev": 0.36, "bonds_of_the_added_Sc": "O at 1.96, O at 2.00, O at 2.02, O at 2.19, O at 2.29, O at 2.53 Å", "unpaired_electrons_tried_in_either_method": [0], "starts": {"HSE06": 2, "r²SCAN": 8}, "largest_force_ev_per_angstrom": 0.024, "relaxed_positions_of_atoms_that_moved_over_0.15_angstrom": {"O2": [5.28, 2.78, 1.58], "O18": [6.12, 3.94, 9.4], "O19": [5.99, 5.19, 0.58], "O30": [2.92, 4.22, 2.25], "O34": [8.34, 4.12, 0.06], "O48": [7.92, 1.99, 1.48], "O50": [0.8, 5.93, 2.07], "O61": [0.04, 3.62, 1.2], "O74": [3.68, 4.59, 8.73], "Ta90": [6.91, 3.66, 1.41]}}]}